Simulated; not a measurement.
{"property": "XPS core-level shifts at a defect", "host": "wurtzite AlN", "formula": "AlN", "space_group": "P6_3mc", "defect": "Ag on a site of Al", "symbol": "Ag_Al(-2)", "charge": -2, "series": ["Core-level shifts of the host's atoms around a guest on a site of Al in wurtzite AlN"], "method": "Every value is calculated by DFT, and not measured, in the plane-wave PAW program VASP 6.6.1. The cell has 160 sites, on a lattice from r²SCAN in our DFT code, with one mean-value k-point, a cutoff of 410 eV and the PAW files Ag, Al_GW and N. The start is the lowest state of this charge in an earlier search of many sites, shapes and spins, in r²SCAN and HSE06. Its relaxation is in the meta-GGA r²SCAN, as a closed shell. That state's bonds, charges and core levels are used to choose at most three atoms, within 5.5 Å of the defect. On that structure, r²SCAN, the screened hybrid HSE06 and the GGA PBEsol give each one's binding energy as the difference of two total energies (ΔSCF), without and with a whole core hole. Its electron leaves the cell, the valence electrons relax, and the atoms and the other core electrons are held. The hole has no spin, and there is no spin–orbit coupling. Such an energy holds a constant of the PAW file, so only its shift is given, from a reference in the same supercell. Our own code aligns each cell with the perfect one by its far atoms' core levels, and takes out the potential of a charged defect's images, as Kumagai and Oba's point charges (Phys. Rev. B 89, 195205) in the crystal's calculated static permittivity. Bader charges are from critic2, with the smooth valence density summed in the whole density's basins, so they can differ from all-electron ones. The warm-ups start from neutral atoms' density, which in a charged cell draws a harmless warning from VASP's mixer (BRMIX).", "definitions": "A positive shift is to a higher binding energy. It's that between two peaks of one sample, with one Fermi level, in the limit of few defects. A defect that moves the Fermi level also moves all the peaks together, which isn't counted. A charged defect's own potential is counted, with no screening by free carriers or by a nearby defect of the other sign. The initial-state part is from the Kohn–Sham core level in the ground state, and the screening part is the rest, which is negative where the electrons screen the hole better than at the reference. The final state is the one that an SCF with a closed shell reached, and there are no satellites, widths or intensities. Few atoms lie beside a dilute defect, so a shift doesn't show that its peak could be seen. A small v is a vacancy.", "lab_check": "This method missed its lab check, whose mark was a mean miss of 25%. On 36 shifts of a host's atom with one or two known bonds changed, r²SCAN's mean miss was 0.63 eV, or 56% of the measured shifts' mean size (59% in HSE06 and 52% in PBEsol). Of the 34 that were measured at 0.3 eV or more, it gave 33 the right sign and 1 almost no shift, but it gave the smaller shift of Si–H in silicon the wrong sign. All are lines of O, C, Si, Ge or As, so no metal's line was checked, and none was measured at a lone defect in a bulk crystal. They are of the same bond at a surface, at an interface or in a film, where its strain, screening and charge differ. Our shift was too large in 13 of the 14 where our defect was charged (mostly O–H), and too small in 15 of the 22 where it was neutral. On 6 shifts between two forms of a guest, mostly in heavily doped or implanted samples, r²SCAN's mean miss was 2.55 eV (89%), with every sign right. Most of that miss is from two shifts in SiO₂ between forms of opposite charge, which it made about 2.5 times too large.", "known_error": "In our tests in r²SCAN, a cell about twice as large moved 35 shifts at 16 charged defects by a mean 0.02 eV (1.5% of their mean size) and at most 0.08, and 12 shifts at 6 neutral ones by a mean 0.04 eV (6%) and at most 0.15, at a deep defect in silicon. A cutoff of 600 eV with harder PAW files for the light elements moved 20 shifts by a mean 0.01 eV (0.7%). Like atoms' core levels in the perfect cells differ by up to 0.04 eV, and mostly by under 0.01, so a shift of under 0.1 eV means little. Searching 47 defects again, with three times the random moves, found a state that was over 0.1 eV lower at 5 of their 154 stable charges (3%), all in oxides.", "notes": ["Ag's own line isn't given, as this defect is the reference for Ag's other forms in this crystal.", "In our tests on a few gas molecules, the frozen core of this PAW file for Al put two Al 2p shifts a mean 0.15 eV (12%) off all-electron ΔSCF's in PySCF."], "lines": [{"line": "N 1s", "atom": "N3", "which": "the N whose bonds the defect changes most, or one of several such, which is on or near a site of its own, 2.2 Å from the nearest part of the defect", "neighbours_in_r²SCAN": "3 Al at 1.80 to 1.81 Å and 1 Ag at 2.24 Å", "Bader_charge_in_r²SCAN_e": -2.23, "against": "the line of N in the perfect crystal", "shift_eV": {"r²SCAN": -2.06, "HSE06": -2.06, "PBEsol": -1.93}, "agreement_between_methods": "The three methods agree on the sign. They span 0.13 eV, or 6% of their mean size.", "parts_in_r²SCAN_eV": {"initial_state": -1.86, "screening": -0.2}, "alignment_and_images_included_in_r²SCAN_eV": -0.74, "reference_sites_in_r²SCAN": [{"neighbours": "4 Al at 1.89 to 1.90 Å", "Bader_charge_e": -2.4}]}, {"line": "Al 2p", "atom": "Al11", "which": "of the Al at and around the defect, the one with the largest initial-state shift, which is on or near a site of its own, 3.1 Å from the nearest part of the defect", "neighbours_in_r²SCAN": "4 N at 1.80 to 1.91 Å", "Bader_charge_in_r²SCAN_e": 2.4, "against": "the line of Al in the perfect crystal", "shift_eV": {"r²SCAN": -1.2, "HSE06": -1.2, "PBEsol": -1.17}, "agreement_between_methods": "The three methods agree on the sign. They span 0.03 eV, or 3% of their mean size.", "parts_in_r²SCAN_eV": {"initial_state": -1.18, "screening": -0.02}, "alignment_and_images_included_in_r²SCAN_eV": -0.72, "reference_sites_in_r²SCAN": [{"neighbours": "4 N at 1.89 to 1.90 Å", "Bader_charge_e": 2.4}]}], "structure_in_r²SCAN": {"shape": "One Ag lies on a 4-fold site of Al, with 4 N at 2.24 Å.", "largest_force_eV_per_Å": 0.03, "triplet_above_the_closed_shell_at_this_structure_and_k_point_eV": 4.25, "nearest_and_most_shifted_atoms": {"columns": "atom, x, y and z (Å from the defect's middle), Bader charge (e), and initial-state shift (eV; Al 2p and N 1s) from its own site in the perfect crystal, or for one of the defect's own atoms from its reference", "rows": ["Ag1 0.000 0.000 0.000 +0.32 –", "N2 -0.002 -0.007 2.237 -2.25 -1.51", "N3 -0.002 2.081 -0.820 -2.23 -1.86", "N4 1.797 -1.052 -0.820 -2.24 -1.88", "N5 -1.799 -1.050 -0.820 -2.24 -1.88", "Al6 -0.001 1.803 2.410 +2.40 -1.02", "Al7 1.565 -0.914 2.408 +2.40 -1.02", "Al8 -1.568 -0.913 2.408 +2.40 -1.02", "Al9 3.105 -0.020 -0.127 +2.40 -1.18", "Al10 1.546 2.696 -0.126 +2.40 -1.17", "Al11 -3.107 -0.019 -0.127 +2.40 -1.18", "Al12 -1.548 2.697 -0.125 +2.40 -1.17", "Al13 -1.567 -2.700 -0.130 +2.40 -1.17", "Al14 1.565 -2.702 -0.130 +2.40 -1.17", "Al15 -0.001 1.801 -2.613 +2.40 -1.12", "Al16 -1.564 -0.912 -2.612 +2.40 -1.14"]}, "primitive_cell_Å": ["3.1071 0.0000 0.0000", "-1.5536 2.6908 0.0000", "0.0000 0.0000 4.9789"], "supercell_matrix": [[-4, 0, 0], [1, -2, 2], [2, 5, 0]], "nearest_image_Å": 12.4}, "run_times": ["r²SCAN relaxation in VASP, with core levels and a triplet's single point (160 atoms): 323 s on 16 vCPUs (AMD EPYC).", "r²SCAN relaxation of the perfect cell in VASP, with core levels (160 atoms): 205 s on 16 vCPUs (AMD EPYC).", "r²SCAN single point in VASP, and its Bader charges in critic2, 2 runs (160 atoms): 207 to 245 s each on 16 vCPUs (AMD EPYC).", "r²SCAN single points without a core hole and with each, in VASP, from a semilocal warm-up, 3 runs (160 atoms): 252 to 525 s each on 16 vCPUs (AMD EPYC).", "HSE06 single point without a core hole, in VASP, from a semilocal warm-up, 2 runs (160 atoms): 549 to 627 s each on 16 vCPUs (AMD EPYC, Intel Xeon).", "HSE06 single point with a core hole, in VASP, from a semilocal warm-up, 4 runs (160 atoms): 383 to 421 s each on 16 vCPUs (AMD EPYC, Intel Xeon).", "PBEsol single points without a core hole and with each, in VASP, from a semilocal warm-up, 3 runs (160 atoms): 89 to 164 s each on 16 vCPUs (AMD EPYC, Intel Xeon).", "PBEsol single point without a core hole, in VASP, from a semilocal warm-up (160 atoms): 59 s on 16 vCPUs (Intel Xeon)."]}